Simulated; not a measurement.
{"formula": "KTbCr2O8", "space_group": "P2_12_12_1", "property": "electric field gradients and quadrupole couplings", "method": {"name": "r²SCAN", "program": "our DFT code", "known_error": "In our tests on 74 crystals, 83 quadrupole couplings of various elements lay typically 10% from the measured ones, and within 25% four times in five, though small ones can be far off."}, "notes": ["The gradients are for atoms at rest. Vzz is the tensor's principal value of largest size. A coupling is the size of eQVzz/h, for the isotope's tabulated quadrupole moment Q (Stone, IAEA, INDC(NDS)-0833, 2021). A site's number counts its element's sites in the structure's order.", "Any hyperfine field from the 4f moments of Tb is left out.", "The remaining notes are on the crystal's structure and ground state.", "Tb is calculated as trivalent, with its 4f electrons held in the core, so their moment and levels are left out. Its PAW file is pslibrary's, regenerated with an added f projector that was set by agreement with VASP.", "Tb's filled 4f level can really lie above the anions' bands, and narrow the gap greatly.", "The gap in r²SCAN is usually too narrow, unless a real 4f level lies inside it."], "structure": {"cell": {"a": 5.663, "b": 9.164, "c": 13.611}, "sites": [["K", "4a", 0.211, 0.1014, 0.0963], ["Tb", "4a", 0.2208, 0.4559, 0.6422], ["Cr", "4a", 0.2272, 0.3183, 0.3823], ["Cr", "4a", 0.2315, 0.1519, 0.8412], ["O", "4a", 0, 0.1607, 0.9148], ["O", "4a", 0.025, 0.1938, 0.3975], ["O", "4a", 0.0106, 0.7552, 0.8896], ["O", "4a", 0.0313, 0.8825, 0.4073], ["O", "4a", 0.1645, 0.0134, 0.7713], ["O", "4a", 0.1896, 0.3915, 0.2734], ["O", "4a", 0.1972, 0.4446, 0.467], ["O", "4a", 0.2372, 0.6942, 0.2818]], "relaxed_in": "r²SCAN", "starting_structure": "a calculated one from the Materials Project"}, "values": {"sites": {"K": {"Vzz_1e21_V_per_m2": 1.78, "asymmetry": 0.53, "Vzz_axis": "at 87° to its shortest bond (to O)", "isotope": "39K", "quadrupole_coupling_size_MHz": 2.6, "highest_NQR_line_MHz": 1.36}, "Tb": {"Vzz_1e21_V_per_m2": null}, "Cr1": {"Vzz_1e21_V_per_m2": 0.74, "asymmetry": 0.41, "isotope": "53Cr", "quadrupole_coupling_size_MHz": 2.69, "highest_NQR_line_MHz": 1.38}, "Cr2": {"Vzz_1e21_V_per_m2": 3.74, "asymmetry": 0.48, "isotope": "53Cr", "quadrupole_coupling_size_MHz": 13.6, "highest_NQR_line_MHz": 7.04}, "O1": {"Vzz_1e21_V_per_m2": 3.65, "asymmetry": 0.28, "isotope": "17O", "quadrupole_coupling_size_MHz": 2.26, "highest_NQR_line_MHz": 0.667}, "O2": {"Vzz_1e21_V_per_m2": 3.62, "asymmetry": 0.2, "isotope": "17O", "quadrupole_coupling_size_MHz": 2.24, "highest_NQR_line_MHz": 0.668}, "O3": {"Vzz_1e21_V_per_m2": 3.46, "asymmetry": 0.15, "isotope": "17O", "quadrupole_coupling_size_MHz": 2.14, "highest_NQR_line_MHz": 0.639}, "O4": {"Vzz_1e21_V_per_m2": 3.85, "asymmetry": 0.44, "isotope": "17O", "quadrupole_coupling_size_MHz": 2.38, "highest_NQR_line_MHz": 0.691}, "O5": {"Vzz_1e21_V_per_m2": 2.68, "asymmetry": 0.77, "isotope": "17O", "quadrupole_coupling_size_MHz": 1.66, "highest_NQR_line_MHz": 0.456}, "O6": {"Vzz_1e21_V_per_m2": 3.82, "asymmetry": 0.04, "isotope": "17O", "quadrupole_coupling_size_MHz": 2.37, "highest_NQR_line_MHz": 0.709}, "O7": {"Vzz_1e21_V_per_m2": 3.76, "asymmetry": 0.13, "isotope": "17O", "quadrupole_coupling_size_MHz": 2.33, "highest_NQR_line_MHz": 0.695}, "O8": {"Vzz_1e21_V_per_m2": 3.48, "asymmetry": 0.2, "isotope": "17O", "quadrupole_coupling_size_MHz": 2.15, "highest_NQR_line_MHz": 0.64}}}, "ground_state": {"method": "r²SCAN", "program": "our DFT code", "energy_above_hull_meV_per_atom": 0, "magnetic_order_without_4f_moments": "none"}, "notes_on_the_results": {"notes": ["In 10²¹ V/m², Vzz comes out as +9.5 (asymmetry 0.66) at Tb. That isn't given as a value, since the 4f electrons are frozen as a round shell, which leaves out their own gradient."]}, "run_times": {"this_property": ["Our DFT code, r²SCAN single point with electric field gradients (48 atoms, 60 k-points): 57 s on 16 vCPUs (AMD EPYC)."]}}